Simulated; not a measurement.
{"formula": "La2RhGa2", "space_group": "C2/m", "property": "orbital make-up of the electronic states", "method": {"name": "r²SCAN, with Löwdin's projections of the states", "program": "our DFT code", "known_error": "In our tests on 61 crystals, our DFT code and VASP agreed within 0.05 eV on a centre and 1 point on a share nine times in ten, but another choice of orbitals often changes a share by 10 to 60% of itself, and typically moves a centre by 0.1 eV, or by 0.3 for an early metal's d and 0.7 for a metal's p."}, "notes": ["Our DFT code projects the states on free atoms' orbitals, made orthogonal by Löwdin's method, and our own script averages over energy, so counts and shares are approximate.", "A shell's centre is the mean energy of the middle 80% of its filled states, over all its element's atoms, and its marks are the means around their 10% and 90% points. Its count includes its share of the bonds, so a formally empty shell has one too.", "Energies are from the Fermi level, and states are counted down to −12 eV, or −17 for La 5d, Ga 4s and Ga 4p. A shell may have gaps between its marks, so its centre is a mean and needn't be a level. Weight in a distant band can pull a mark far out, and the centre too.", "Densities of states are of both spins, and are converged to about 5%, except beside narrow peaks and in dips. Those at the Fermi level are averaged over about 0.1 eV, so beside a steep edge they take in its tail.", "The rest of the states lies in shells that aren't named, such as most elements' outer s, or in no orbital, as between the atoms. Most metals' empty p shells aren't projected on, so their neighbours' counts and shares take in part of that weight.", "The d shell of La is wide enough to take in part of the neighbours' states, so its weight in the filled states and at the Fermi level can be too high.", "The f shell of La is empty in the free atom, so its count is mixed in from other states, and its weight in the filled states and at the Fermi level depends much on the projection."], "values": {"filled_shells": {"La 5d": {"electrons_per_atom": 2.0, "centre_eV": -2.05, "lower_mark_eV": -5.7, "upper_mark_eV": -0.3}, "La 4f": {"electrons_per_atom": 0.2, "centre_eV": -1.53, "lower_mark_eV": -3.8, "upper_mark_eV": -0.2}, "Rh 4d": {"electrons_per_atom": 8.3, "centre_eV": -2.57, "lower_mark_eV": -3.5, "upper_mark_eV": -1.5}, "Ga 4s": {"electrons_per_atom": 1.2, "centre_eV": -6.24, "lower_mark_eV": -7.7, "upper_mark_eV": -3.1}, "Ga 4p": {"electrons_per_atom": 2.1, "centre_eV": -1.87, "lower_mark_eV": -4.7, "upper_mark_eV": -0.3}}, "states_at_the_fermi_level_per_eV_per_atom": 0.73, "mean_states_per_eV_per_atom_in_ranges_from_the_fermi_level": {"−1.5 to 0 eV": 0.69, "−0.3 to 0 eV": 0.75, "0 to 0.3 eV": 0.75, "0 to 1.5 eV": 0.8}, "shares_at_the_fermi_level_percent": {"La 5d": 40, "Ga 4p": 33, "Rh 4d": 11, "La 4f": 6, "Ga 4s": 2, "the rest": 8}, "states_at_the_fermi_level_per_eV_per_atom_of_its_element": {"La 5d": 0.74, "La 4f": 0.1, "Rh 4d": 0.4, "Ga 4s": 0.039, "Ga 4p": 0.6}}, "structure": {"cell": {"a": 11.833, "b": 3.933, "c": 12.041, "beta": 117.91}, "sites": [["La", "4i", 0.0941, 0, 0.3816], ["La", "4i", 0.2789, 0, 0.8563], ["Rh", "4i", 0.4326, 0, 0.1991], ["Ga", "4i", 0.0305, 0, 0.9143], ["Ga", "4i", 0.3811, 0, 0.3903]], "relaxed_in": "r²SCAN", "starting_structure": "a calculated one from the Alexandria database"}, "ground_state": {"method": "r²SCAN", "program": "our DFT code", "energy_above_hull_meV_per_atom": 51, "magnetic_order": "none"}, "notes_on_the_results": {"notes": ["Within 1.5 eV of the Fermi level the density of states, per eV and atom and averaged over about 0.1 eV, is highest (0.98) at +1.30 eV. Within 1.5 eV of the Fermi level it is lowest (0.55) at the lower end of that range."]}, "run_times": {"this_property": ["Our DFT code, r²SCAN single point with density of states (10 atoms, 10×10×10 k-mesh, 18×18×18 k-mesh for the density of states): 10 min on 16 vCPUs (AMD EPYC)."]}}